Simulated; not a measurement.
{"formula": "Mg4Ta2O9", "space_group": "P-3c1", "property": "relaxed structure and ground state", "method": {"name": "PBEsol", "program": "dft", "in_general": "The crystal is relaxed with density functional theory in a plane-wave PAW code, using PBEsol, a GGA functional, with spin. DFT starts from a learned potential's guess (PET-MAD or PET-OMat) where that lies near the starting structure, and from the starting structure too where the guess goes far. A few collinear magnetic orders are tried wherever a moment survives, and the relaxation keeps the starting symmetry unless such an order lowers it. All this is at 0 K, for perfectly ordered crystals, without zero-point energy, spin–orbit coupling, a Hubbard U or long-range dispersion forces."}, "structure": {"cell": {"a": 5.161, "c": 14.015}, "sites": [["Mg", "4d", "1/3", "2/3", 0.0166], ["Mg", "4d", "1/3", "2/3", 0.3092], ["Ta", "4c", 0, 0, 0.1427], ["O", "6f", 0.2878, 0, 0.25], ["O", "12g", 0.0294, 0.3469, 0.9153]], "relaxed_in": "PBEsol", "starting_structure": "a measured one from the Crystallography Open Database", "before_relaxation": {"space_group": "P-3c1", "cell": {"a": 5.165, "c": 14.046}, "sites": [["Mg", "4d", "1/3", "2/3", 0.0164], ["Mg", "4d", "1/3", "2/3", 0.3085], ["Ta", "4c", 0, 0, 0.1426], ["O", "6f", 0.29, 0, 0.25], ["O", "12g", 0.033, 0.351, 0.914]]}}, "values": {"volume_Å3_per_atom": 10.78, "density_g_per_cm3": 6.19, "formation_energy_eV_per_atom": -2.888, "band_gap_eV": 4.28, "least_direct_gap_eV": 4.28, "magnetic_order": "none"}, "measured": ["Measured at an unlisted temperature: a = 5.165 Å and c = 14.046 Å (Halle and Müller-Buschbaum, Zeitschrift für anorganische und allgemeine Chemie, 1988; COD 2002422). The relaxed volume is 0.4% smaller. In the measured cell, the relaxed fractional coordinates put every atom within 0.03 Å of its measured place."], "notes_on_the_results": {"notes": ["Relaxed Mg₄Ta₂O₉: space group P-3c1, 30 atoms in the primitive cell, 10.78 Å³ per atom, 6.19 g/cm³", "Neighbours: Mg1 has 6 O (3 at 2.07 and 3 at 2.15 Å) [MgO₆ octahedron, angles 81 to 100°]. Mg2 has 6 O (3 at 2.03 and 3 at 2.19 Å) [MgO₆ octahedron, angles 79 to 104°]. Ta has 6 O (3 at 1.90 and 3 at 2.11 Å) [TaO₆ octahedron, uneven bonds, angles 75 to 103°]. O1 has 2 Mg at 2.03 Å and 2 Ta at 2.11 Å. O2 has 1 Ta at 1.90 Å and 3 Mg (1 at 2.07, 1 at 2.15 and 1 at 2.19 Å). The shortest Mg–Mg distance is 2.91 Å, Ta–Ta 3.01 Å and Mg–Ta 3.06 Å.", "Formation energy: −2.888 eV per atom, from hcp Mg (space group P6_3/mmc), bcc Ta (space group Im-3m) and O₂ molecules.", "Magnetism: no moments survive from a start with parallel spins.", "Band gap (PBEsol): 4.28 eV, direct, at Γ. The valence bands are as high at K, to within 0.01 eV."]}, "run_times": {"this_calculation": ["PBEsol single point, 2 runs (30 atoms): 7 s (144 k-points) and 9 s (36 k-points, spin-polarised) on 4 vCPUs (AMD EPYC).", "PBEsol relaxation (30 atoms, 36 k-points, 6 steps): 21 s on 4 vCPUs (AMD EPYC).", "PBEsol single point with band energies (30 atoms, 36 k-points, bands at 49 k-points): 7 s on 16 vCPUs (AMD EPYC).", "PBEsol single point with band energies (30 atoms, 36 k-points, bands at 16 k-points): 8 s on 4 vCPUs (AMD EPYC).", "Together these used 4.9 vCPU-minutes."]}}